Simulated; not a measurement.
{"formula": "NaIn(CO3)2", "space_group": "R-3", "property": "relaxed structure and formation energy", "method": {"name": "r²SCAN", "program": "dft", "known_error": "On oxides and halides in our tests, it missed measured formation enthalpies by 0.07 eV per atom and volumes by 1% on average. Its competing phases and elements may have used any of our builds. Put on one zero, their energies agreed within 0.13 meV per atom in nine of ten, but about one magnetic run in fifty ended in another state."}, "notes": ["A learned potential took the relaxation's first steps, and DFT finished it. No distortion of lower symmetry was looked for, except any that an order of spins or orbitals brings, so the crystal may be unstable against one.", "The hull is built from a list of measured and predicted phases of these elements, in the same method. Most of those were relaxed by a learned potential and then loosely by DFT, which in a few left the potential's cell as it was.", "Our list of phases has no other structure of this formula, so none was compared.", "The gap in r²SCAN is typically 20 to 30% too narrow, by our tests."], "structure": {"cell": {"a": 4.867, "c": 16.334}, "sites": [["Na", "3a", 0, 0, 0], ["In", "3b", 0, 0, 0.5], ["C", "6c", 0, 0, 0.2418], ["O", "18f", 0.0143, 0.2708, 0.2428]], "relaxed_in": "r²SCAN", "before_relaxation": {"source": "a calculated one from the Alexandria database", "space_group": "R-3", "cell": {"a": 4.936, "c": 16.758}, "sites": [["Na", "3a", 0, 0, 0], ["In", "3b", 0, 0, 0.5], ["C", "6c", 0, 0, 0.2408], ["O", "18f", 0.0148, 0.2701, 0.242]]}}, "values": {"formation_energy_eV_per_atom": -1.739, "energy_above_hull_meV_per_atom": 0, "cohesive_energy_eV_per_atom": 5.31, "band_gap_eV": 4.22, "gap_is_direct": false, "least_direct_gap_eV": 5.11, "density_g_per_cm3": 3.83, "volume_Å3_per_atom": 11.17, "magnetic_order": "none", "dimensions_of_bonding": 3, "is_polar": false, "nearest_neighbours_Å": {"C–O": 1.28, "In–O": 2.16, "Na–O": 2.38}, "neighbours": {"Na": "6 O at 2.38 Å [NaO₆ octahedron, angles 85 to 95°]", "In": "6 O at 2.16 Å [InO₆ octahedron]", "C": "3 O at 1.28 Å", "O": "1 C at 1.28 Å, 1 In at 2.16 Å and 1 Na at 2.38 Å"}, "shortest_distances_of_other_pairs_Å": {"Na–In": 3.91}, "lowest_mixture_of_other_formulas": [{"formula": "Na2C2O5", "space_group": "P-1", "share_of_atoms": 0.45, "formation_energy_eV_per_atom": -1.72, "structure_is_from": "our own calculations"}, {"formula": "CO2", "space_group": "Pa-3", "share_of_atoms": 0.3, "formation_energy_eV_per_atom": -1.365, "structure_is_from": "the Materials Project"}, {"formula": "In2O3", "space_group": "Ia-3", "share_of_atoms": 0.25, "formation_energy_eV_per_atom": -1.851, "structure_is_from": "the Materials Project"}], "energy_above_that_mixture_meV_per_atom": -93}, "notes_on_the_results": {"notes": ["Through its 6 O, Na shares corners with 6 In and 6 C. Through its 6 O, In shares corners with 6 Na and 6 C. Through its 3 O, C shares corners with 3 Na and 3 In.", "The formation energy is relative to bcc Na, tetragonal In, graphite and O₂ molecules.", "The relaxed crystal is itself among the listed phases, one from Alexandria.", "No moments survive from a start with parallel spins.", "The band gap is indirect, from the zone-boundary point k = (0.5, 0, 0.5) to the zone-boundary point k = (0, 0, 1.5). The least direct gap lies at a point near k = (0.04, 0.04, 0). Here k is in the reciprocal axes of the conventional cell."]}, "run_times": {"relaxation_and_ground_state": ["The learned potential PET-MAD, first guess at the structure, which DFT may not use (10 atoms): 10 s on 4 vCPUs (Intel Xeon).", "r²SCAN single point, 2 runs (10 atoms): 7 s (98 k-points, spin-polarised) and 11 s (432 k-points) on 4 vCPUs.", "r²SCAN relaxation (10 atoms, 98 k-points, 6 steps): 9 s on 4 vCPUs (AMD EPYC).", "r²SCAN single point with band energies, 2 runs (10 atoms, 98 k-points): 6 s (bands at 71 k-points) and 14 s (bands at 140 k-points) on 4 vCPUs.", "Together these used 3.8 vCPU-minutes."]}}